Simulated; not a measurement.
{"formula": "CsHgIrF6", "space_group": "P312", "property": "band gap", "method": {"name": "HSE06, without phonons or spin–orbit coupling, but for the values that name the coupling", "program": "dft", "known_error": "We have no test on such crystals, and in our tests on nine compounds of Pd, Pt or Ir without moments, none an oxide, fluoride or chloride, HSE06 missed the measured gap by 0.3 eV on average, either way."}, "notes": ["In our tests on eight semiconductors of Ru or Ir, HSE06's gaps were 0.3 eV wider than measured on average, and r²SCAN's were the nearer in six.", "The change that spin–orbit coupling makes to the gap is from HSE06 made self-consistent with it."], "values": {"band_gap_eV": 2.23, "gap_type": "indirect", "valence_top_at": "L", "conduction_bottom_at": "Γ", "least_direct_gap_eV": 2.31, "least_direct_gap_at": "Γ", "band_gap_with_spin_orbit_eV": 1.77, "least_direct_gap_with_spin_orbit_eV": 1.91}, "structure": {"cell": {"a": 5.979, "c": 6.121}, "sites": [["Cs", "1a", 0, 0, 0], ["Hg", "1d", "1/3", "2/3", 0.5], ["Ir", "1f", "2/3", "1/3", 0.5], ["F", "6l", 0.3884, 0.0452, 0.6718]], "relaxed_in": "r²SCAN", "starting_structure": "a calculated one from the Alexandria database"}, "ground_state": {"method": "r²SCAN", "program": "dft", "energy_above_hull_meV_per_atom": 55, "band_gap_eV": 1.16, "band_gap_with_spin_orbit_eV": 0.76, "magnetic_order": "none"}, "run_times": {"this_property": ["HSE06 single point (9 atoms, 96 k-points): 15 s on 16 vCPUs (Intel Xeon).", "HSE06 single point with band energies (9 atoms, 3×3×3 k-mesh, bands at 2 k-points): 28 s on 16 vCPUs (Intel Xeon).", "HSE06+SOC single point with band energies (9 atoms, 3×3×3 k-mesh, bands at 2 k-points): 1.7 min on 16 vCPUs (Intel Xeon).", "Together these used 39 vCPU-minutes."]}}